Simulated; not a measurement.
{"formula": "Mg3PdPt2", "space_group": "P4/mmm", "property": "relaxed structure and formation energy", "method": {"name": "r²SCAN", "program": "our DFT code", "known_error": "On alloys and other crystals with few anions or none in our tests, it missed measured formation enthalpies by 0.05 eV per atom and volumes by 1.5% on average. Its competing phases and elements may have used one too. Put on one zero, their energies agreed within 0.13 meV per atom in nine of ten, but about one magnetic run in fifty ended in another state."}, "notes": ["A learned potential took the relaxation's first steps, and DFT finished it. No distortion of lower symmetry was looked for, except any that an order of spins or orbitals brings, so the crystal may be unstable against one.", "The values with spin–orbit coupling rest on a further run, with no atom moved. All the others leave it out. In our tests on six compounds, our DFT code and VASP differed by 0.01 eV per atom on average in the coupling's effect on the formation energy.", "The hull is built from a list of measured and predicted phases of these elements, in the same method. Most of those were relaxed by a learned potential and then loosely by DFT, which in a few left the potential's cell as it was.", "In our tests the cohesive energies of 22 transition metals missed by 0.4 eV per atom on average, and a compound carries its elements' errors in proportion.", "The states at the Fermi level are averaged over about 0.1 eV.", "A label such as Mg1 counts that element's sites, in the structure's order.", "The formation energy is relative to hcp Mg, fcc Pd (ferromagnetic in r²SCAN, unlike the real metal; the moments lower that metal by about 10 meV per Pd atom) and fcc Pt.", "Our list of phases has no other structure of this formula, so none was compared."], "structure": {"cell": {"a": 2.995, "c": 10.375}, "sites": [["Mg", "1a", 0, 0, 0], ["Mg", "2g", 0, 0, 0.3322], ["Pd", "1d", 0.5, 0.5, 0.5], ["Pt", "2h", 0.5, 0.5, 0.1674]], "relaxed_in": "r²SCAN", "before_relaxation": {"source": "a calculated one from the Alexandria database", "space_group": "P4/mmm", "cell": {"a": 3.013, "c": 10.5}, "sites": [["Mg", "1a", 0, 0, 0], ["Mg", "2g", 0, 0, 0.3331], ["Pd", "1d", 0.5, 0.5, 0.5], ["Pt", "2h", 0.5, 0.5, 0.1675]]}}, "values": {"formation_energy_eV_per_atom": -0.85, "energy_above_hull_meV_per_atom": 6, "cohesive_energy_eV_per_atom": 4.28, "band_gap_eV": 0.0, "states_at_fermi_level_per_eV_per_atom": 0.2, "unenhanced_sommerfeld_coefficient_mJ_per_K2_per_mol_of_atoms": 0.48, "density_g_per_cm3": 10.16, "volume_Å3_per_atom": 15.51, "magnetic_order": "none", "formation_energy_with_spin_orbit_eV_per_atom": -0.823, "band_gap_with_spin_orbit_eV": 0.0, "states_at_fermi_level_with_spin_orbit_per_eV_per_atom": 0.21, "dimensions_of_bonding": 3, "is_polar": false, "nearest_neighbours_Å": {"Mg–Pt": 2.72, "Mg–Pd": 2.74}, "neighbours": {"Mg1": "8 Pt at 2.74 Å and 4 Mg at 3.00 Å [cuboctahedron]", "Mg2": "4 Pt at 2.72 Å, 4 Pd at 2.74 Å and 4 Mg at 3.00 Å [cuboctahedron]", "Pd": "8 Mg at 2.74 Å and 4 Pd at 3.00 Å [cuboctahedron]", "Pt": "8 Mg (4 at 2.72 and 4 at 2.74 Å) and 4 Pt at 3.00 Å [cuboctahedron]"}, "shortest_distances_of_other_pairs_Å": {"Pd–Pt": 3.45}, "lowest_mixture_of_other_formulas": [{"formula": "Mg2PdPt", "space_group": "I4/mmm", "share_of_atoms": 0.667, "formation_energy_eV_per_atom": -0.829, "structure_is_from": "OQMD"}, {"formula": "MgPt", "space_group": "P4/mmm", "share_of_atoms": 0.333, "formation_energy_eV_per_atom": -0.912, "structure_is_by_analogy": true}], "energy_above_that_mixture_meV_per_atom": 6}, "notes_on_the_results": {"notes": ["The relaxed crystal is itself among the listed phases, one from Alexandria.", "No lower state came from starting with parallel spins."]}, "run_times": {"relaxation_and_ground_state": ["The learned potential PET-MAD, first guess at the structure, which DFT may not use (6 atoms): 12 s on 4 vCPUs (AMD EPYC).", "Our DFT code, r²SCAN single point, 5 runs (6 atoms): from 7 s (324 k-points, light settings) to 12 s (972 k-points) on 4 vCPUs (AMD EPYC), summing to 46 s.", "Our DFT code, r²SCAN relaxation (6 atoms, 392 k-points, 6 steps): 16 s on 4 vCPUs (AMD EPYC).", "Our DFT code, r²SCAN relaxation (6 atoms, 972 k-points, 4 steps): 9 s on 16 vCPUs (AMD EPYC).", "Our DFT code, r²SCAN single point with band energies (6 atoms, 486 k-points, bands at 241 k-points): 21 s on 4 vCPUs (AMD EPYC).", "Our DFT code, r²SCAN single point with density of states (6 atoms, 200 k-points, 1,600-point k-mesh for the density of states): 13 s on 4 vCPUs (AMD EPYC).", "Our DFT code, r²SCAN+SOC single point with density of states (6 atoms, 200 k-points, 1,600-point k-mesh for the density of states): 12 s on 16 vCPUs (AMD EPYC).", "Together these used 13 vCPU-minutes."]}}